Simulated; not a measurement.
{"formula": "SnGe7Te8", "space_group": "R3m", "property": "surface energy and band edges", "of": {"face": "(1 0 -1 1)", "terminations": ["half a plane of Ge, with 4 Te at 1.58 Å beneath it as cut", "half a plane of Ge, with 4 Te at 1.80 Å beneath it as cut"]}, "method": {"name": "r²SCAN+rVV10 on a slab", "program": "dft"}, "notes": ["The cut leaves half of one plane on each side, and a face that ends in a whole plane can have very different values.", "The cut breaks 10.8 Ge–Te (2.81 to 3.13 Å) bonds per nm², besides 7.7 Ge–Te (3.27 to 3.30 Å) contacts, for the two new faces together.", "The slab's two sides differ, so its energy and stress are their means, and any pair of numbers is in the order of the terminations.", "The slab is bare and stoichiometric. A learned potential (PET-OMat) chose its cut.", "The values leave out spin–orbit coupling.", "The remaining notes are on the crystal's structure and ground state.", "The ground state's two gaps alone don't show whether spin–orbit coupling has inverted the bands."], "caution": "Some of these results are doubtful; see the notes after them.", "values": {"mean_surface_energy_J_per_m2": null, "ionisation_energy_eV": null, "electron_affinity_eV": null}, "structure": {"cell": {"a": 8.415, "c": 21.837}, "sites": [["Sn", "3a", 0, 0, 0], ["Ge", "3a", 0, 0, 0.4979], ["Ge", "9b", 0.1672, 0.8328, 0.3267], ["Ge", "9b", 0.1662, 0.8338, 0.8279], ["Te", "3a", 0, 0, 0.2611], ["Te", "3a", 0, 0, 0.7614], ["Te", "9b", 0.1619, 0.8381, 0.5923], ["Te", "9b", 0.1685, 0.8315, 0.0964]], "relaxed_in": "r²SCAN+rVV10", "starting_structure": "an ordered model of a disordered alloy, made by putting other elements into a structure from the Materials Project or the Crystallography Open Database and relaxing it with the learned potential PET-OMat", "slab": {"atoms": 48, "thickness_A": 20.7, "surface_cell": {"a": 8.42, "b": 8.75, "gamma": 118.7}}}, "ground_state": {"method": "r²SCAN+rVV10", "program": "dft", "energy_above_hull_meV_per_atom": 30, "magnetic_order": "none"}, "notes_on_the_results": {"notes": ["As cut, the slab has an electric field inside, from a polar cut or from charge that passes between its sides, and it wasn't relaxed. Another termination of this face needn't have one. Such a field tilts a slab's levels, and makes its energy depend on its thickness. So its figures are unreliable, and none is given as a value.", "The remaining notes are on the crystal's structure and ground state.", "In r²SCAN+rVV10, a gap as narrow as this crystal's is often half the real one, or less."], "on_the_method": {"known_error": "None applies, since it gives no value."}}, "run_times": {"this_property": ["The learned potential PET-OMat, first guess at the structure, which DFT may not use (16 atoms): 10 s on 4 vCPUs (Intel Xeon).", "The learned potential PET-OMat, screening and relaxations of candidate slabs, 5 runs (at most 128 atoms): from 44 s (1 face) to 3.5 min (13 faces) on 16 vCPUs, summing to 7.8 min.", "r²SCAN+rVV10 single point, 29 runs: from 15 s (48 atoms, 4 k-points, cell with vacuum) to 6.6 min (96 atoms, 28 k-points, cell with vacuum) on 16 vCPUs, summing to 48 min.", "r²SCAN+rVV10 single point, 6 runs: from 32 s (16 atoms, 80 k-points) to 2.8 min (32 atoms, 40 k-points) on 4 vCPUs, summing to 8.1 min.", "r²SCAN+rVV10 relaxation in a fixed cell (48 atoms, 9 k-points, cell with vacuum, 5 steps): 6 s on one H100 GPU.", "r²SCAN+rVV10 relaxation in a fixed cell, 7 runs (cell with vacuum): from 58 s (48 atoms, 9 k-points, 5 steps) to 3.3 min (80 atoms, 9 k-points, 6 steps) on 16 vCPUs (AMD EPYC), summing to 14 min.", "r²SCAN+rVV10 single point with band energies, 4 runs (80 atoms, cell with vacuum): from 4.2 min (12 k-points, bands at 17 k-points) to 5.0 min (8 k-points, bands at 15 k-points) on 16 vCPUs, summing to 18 min.", "r²SCAN+rVV10 single point with band energies (16 atoms, 50 k-points, bands at 1 k-point): 17 s on 4 vCPUs (AMD EPYC).", "HSE06 single point with band energies (16 atoms, 50 k-points, bands at 3 k-points): 63 s on 16 vCPUs (AMD EPYC).", "HSE06 single point, 4 runs (48 atoms, 4 k-points, cell with vacuum): 31 to 87 min each on 32 vCPUs (AMD EPYC), summing to 4.2 h.", "Together these used 158 vCPU-hours and 6 s of an H100.", "These runs were for 9 cuts of its faces together."]}}